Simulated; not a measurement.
{"material": "amorphous SiO₂/largely crystalline HfO₂ with an oxide layer of 75% Ba and 25% Po", "family": "dipole layers between amorphous silica and largely crystalline hafnia", "design": {"dopant": "Ba", "codopant": "Po", "share": 25}, "added_cations_1e14_per_cm2": {"Ba": 5.44, "Po": 1.81}, "method": "Learned potentials made this structure. NEP89 quenched the two films, and PET-MAD relaxed them, and then, with every mass set to 25 u, melted the middle of the stack at 5000 K, held it at 3200 K for 4.5 ps, cooled it to 1400 K in 9 ps and then to 100 K, and relaxed it. r²SCAN at 500 eV (PAW, Γ point, dipole correction) then relaxed it for up to 12 steps, towards 0.12 eV/Å. Atoms tagged 0 stayed where the potentials put them, and those tagged 2 moved as one body. The undoped stacks' and crystalline oxides' values were calculated beforehand in the DFT code, with the same PAW files. A threshold shift is the vacuum step of a blank, which is the same stack with a layer of HfO₂, less this stack's.", "check_against_measurements": "This method missed its check: for six elements, differences between mean shifts were 0.32 V off, where 0.25 was allowed and predicting no change gives 0.44. That supports a large change's direction, and not its size. The other quantities are unchecked. No measured shift was compared for Ba. No measured shift was compared for Po.", "limits": "There is no silicon channel, gate metal or fixed charge, and the layer was put at the interface by hand. The potentials have no explicit long-range electrostatics. PET-MAD's energies favour large dipoles more than r²SCAN's do, so it probably exaggerates differences between layers. The slab's free faces can set its gap. The melt's height is fixed by an assumed volume for each oxide, which the added thickness mostly repeats.", "note": "This is one small glass. Its step scatters from glass to glass by 0.6 to 1.2 V, depending on the layer, so only the mean of many is a prediction. A state's shares are as the DFT code divides it among the atoms, and another division would give other shares.", "zero_of_the_shifts": "The blank only adds HfO₂ to HfO₂, which should shift nothing, yet its vacuum step lies 0.26 ± 0.05 V from that of the stack with no layer, for an unknown cause. So the zero of these shifts is unsure by about that much, and those from the blank were mostly more negative than the measured ones.", "threshold_shift_of_all_cells_V": {"mean": -1.208, "standard_error": 0.083, "cells": 128, "mean_from_the_stack_with_no_layer": -0.944}, "r2SCAN": {"vacuum_step_hafnia_less_silica_eV": -0.89, "slab_gap_eV": 3.279, "highest_filled_state_shares": {"Si": 0.01, "O": 0.92, "Hf": 0.03, "Ba": 0.02, "Po": 0.03}, "lowest_empty_state_shares": {"Si": 0.0, "O": 0.46, "Hf": 0.13, "Ba": 0.04, "Po": 0.37}, "threshold_shift_V": -0.377, "largest_force_left_eV_per_angstrom": 0.258, "dopants": {"Ba": {"effective_coordination_number": 5.93, "oxygen_bond_angstrom": 2.705, "share_of_its_oxygens_on_Si": 0.43, "share_of_its_oxygens_on_Hf": 0.61}, "Po": {"effective_coordination_number": 3.84, "oxygen_bond_angstrom": 2.111, "share_of_its_oxygens_on_Si": 0.0, "share_of_its_oxygens_on_Hf": 1.0}}, "Si_O_Si_bridges": 45, "oxygens_on_one_Si": 6, "O_O_bonds": 0}, "structure_from_the_learned_potentials": {"cell_angstrom": [10.5, 10.5, 30.0], "elements": "Si O Si O O O O O O Si O O Si O O O Si O O O Si O O O Si O O O O O Si O Si Si Si Si Si Si O O O O O Si Si O O O Si O O Si O Si Si O O Si O Si O O O O Si O O O O O Si O O O O Hf O O O O Hf O O Hf O Hf Hf O O O O O Hf O Hf O Hf O Hf Hf Hf O Hf O Hf O Hf O Hf O O Hf O O Hf O Hf O O O O O O Hf Hf Hf Hf O O O O Hf O O O O O O O O O Hf O O Ba Po Ba O Ba O O Ba O Po O Ba O O O Ba O O", "tags": "110101100111101110000000111110101111000111001001001010011001101110010001122221121222121211112112111212122211222112112211121112211222222211112212111111111111111111", "positions_angstrom": [[9.558, 5.49, 14.547], [8.791, 1.612, 12.873], [9.562, 9.841, 6.699], [0.274, 8.304, 12.426], [8.583, 8.67, 6.091], [0.292, 3.217, 12.41], [2.207, 0.065, 13.046], [3.155, 3.699, 8.255], [9.185, 4.072, 5.995], [3.697, 5.334, 11.654], [2.817, 0.06, 10.36], [10.013, 0.031, 11.298], [7.559, 7.713, 9.943], [2.905, 9.26, 7.987], [3.544, 8.074, 10.097], [6.079, 2.849, 10.611], [2.502, 9.193, 9.552], [1.441, 1.63, 7.69], [7.373, 2.01, 6.174], [2.531, 6.176, 7.704], [7.741, 3.559, 6.626], [5.068, 5.57, 7.984], [2.299, 7.861, 5.764], [6.284, 1.317, 8.446], [3.289, 0.206, 11.917], [1.367, 3.27, 10.035], [8.932, 8.436, 10.355], [5.944, 2.499, 13.521], [8.36, 1.736, 10.175], [8.574, 0.166, 7.716], [8.534, 0.722, 11.429], [7.752, 3.458, 8.281], [4.648, 8.088, 11.254], [7.089, 2.404, 9.406], [5.294, 2.73, 12.059], [9.226, 3.156, 12.899], [7.122, 0.737, 7.189], [2.515, 6.272, 6.087], [0.587, 4.054, 7.71], [4.365, 9.397, 12.183], [4.19, 1.549, 11.92], [3.693, 5.465, 10.086], [2.121, 0.061, 5.786], [1.067, 1.28, 6.121], [8.835, 5.539, 11.6], [4.037, 5.784, 5.61], [10.129, 0.573, 5.787], [0.984, 8.768, 9.877], [3.575, 5.255, 8.539], [0.416, 9.106, 7.211], [9.196, 3.805, 14.382], [7.108, 8.424, 6.79], [8.928, 6.143, 13.126], [5.492, 5.781, 6.424], [1.964, 9.177, 6.661], [6.143, 8.04, 10.694], [7.341, 10.295, 11.814], [1.657, 3.068, 8.426], [7.347, 8.009, 8.35], [0.926, 4.211, 11.287], [10.324, 5.351, 10.93], [6.373, 9.893, 6.631], [4.242, 6.781, 12.224], [2.152, 5.021, 12.041], [10.338, 8.927, 11.029], [0.985, 2.749, 5.412], [1.237, 5.369, 5.539], [8.314, 4.015, 11.879], [6.233, 7.219, 6.158], [6.572, 4.59, 6.098], [0.334, 4.105, 6.109], [7.835, 6.193, 10.516], [0.651, 4.503, 20.564], [2.382, 8.262, 22.767], [0.619, 3.329, 24.583], [4.131, 7.149, 23.054], [5.876, 5.742, 22.568], [9.794, 2.895, 19.112], [5.92, 3.867, 20.22], [7.635, 0.522, 24.519], [4.927, 2.461, 19.413], [4.127, 3.333, 24.581], [0.625, 0.52, 24.525], [4.125, 1.898, 23.056], [3.058, 4.19, 19.537], [0.631, 7.146, 23.061], [3.544, 5.057, 17.539], [7.623, 3.332, 24.578], [5.172, 5.95, 18.402], [8.081, 9.888, 20.593], [0.761, 7.143, 20.987], [3.673, 6.946, 16.33], [9.373, 4.482, 24.156], [1.644, 9.098, 16.7], [5.955, 5.836, 20.229], [2.369, 0.486, 22.571], [9.309, 0.87, 20.257], [3.453, 4.486, 15.529], [9.159, 4.057, 20.693], [2.373, 4.481, 24.156], [2.246, 5.964, 20.473], [5.875, 3.013, 22.761], [5.157, 2.992, 15.518], [4.123, 5.773, 24.522], [0.621, 1.895, 23.054], [4.137, 8.581, 24.582], [6.425, 10.279, 17.29], [4.138, 6.675, 20.921], [5.876, 4.483, 24.15], [7.63, 8.582, 24.58], [5.881, 8.266, 22.759], [6.161, 9.36, 20.463], [0.7, 1.646, 20.9], [9.374, 5.742, 22.575], [1.367, 3.068, 19.284], [8.107, 5.299, 19.686], [9.384, 9.734, 24.152], [9.384, 8.263, 22.767], [6.388, 1.57, 16.258], [4.09, 9.509, 20.412], [6.397, 8.678, 18.632], [0.636, 8.578, 24.588], [6.296, 4.481, 15.859], [0.825, 0.162, 17.714], [2.511, 0.143, 20.541], [7.626, 1.898, 23.05], [5.884, 9.731, 24.151], [7.119, 7.423, 20.893], [2.302, 6.511, 18.512], [5.878, 0.489, 22.568], [7.622, 5.774, 24.528], [7.631, 7.149, 23.055], [4.128, 0.522, 24.524], [2.372, 3.01, 22.771], [9.379, 0.488, 22.564], [2.367, 5.737, 22.572], [4.53, 3.19, 17.594], [9.431, 0.262, 18.31], [3.331, 1.902, 15.242], [4.717, 9.57, 16.538], [0.625, 5.77, 24.533], [2.382, 9.731, 24.156], [8.049, 2.263, 20.915], [9.373, 3.016, 22.762], [6.155, 10.423, 13.947], [1.772, 3.145, 15.358], [9.344, 7.801, 19.469], [6.017, 0.78, 19.163], [8.372, 3.409, 16.923], [0.555, 1.459, 16.2], [3.791, 1.776, 20.902], [10.492, 10.33, 14.055], [1.627, 3.815, 17.363], [3.356, 8.387, 17.694], [8.844, 5.922, 15.894], [6.554, 6.934, 16.254], [0.651, 5.559, 14.593], [7.557, 9.445, 15.955], [4.606, 4.189, 12.24], [2.184, 7.35, 14.04], [1.02, 9.686, 19.576], [2.257, 1.272, 18.708]]}, "structure_after_r2SCAN": {"cell_angstrom": [10.5, 10.5, 30.0], "elements": "Si O Si O O O O O O Si O O Si O O O Si O O O Si O O O Si O O O O O Si O Si Si Si Si Si Si O O O O O Si Si O O O Si O O Si O Si Si O O Si O Si O O O O Si O O O O O Si O O O O Hf O O O O Hf O O Hf O Hf Hf O O O O O Hf O Hf O Hf O Hf Hf Hf O Hf O Hf O Hf O Hf O O Hf O O Hf O Hf O O O O O O Hf Hf Hf Hf O O O O Hf O O O O O O O O O Hf O O Ba Po Ba O Ba O O Ba O Po O Ba O O O Ba O O", "tags": "110101100111101110000000111110101111000111001001001010011001101110010001122221121222121211112112111212122211222112112211121112211222222211112212111111111111111111", "positions_angstrom": [[9.735, 5.642, 14.35], [8.802, 1.667, 12.837], [9.562, 9.841, 6.699], [0.305, 8.418, 12.46], [8.583, 8.67, 6.091], [0.305, 3.214, 12.387], [2.358, 0.072, 13.074], [3.155, 3.699, 8.255], [9.185, 4.072, 5.995], [3.69, 5.354, 11.644], [2.911, 0.088, 10.365], [10.05, 0.09, 11.24], [7.629, 7.712, 9.923], [2.905, 9.26, 7.987], [3.654, 8.123, 10.061], [6.062, 2.968, 10.482], [2.57, 9.22, 9.564], [1.441, 1.63, 7.69], [7.373, 2.01, 6.174], [2.531, 6.176, 7.704], [7.741, 3.559, 6.626], [5.068, 5.57, 7.984], [2.299, 7.861, 5.764], [6.284, 1.317, 8.446], [3.407, 0.214, 11.918], [1.392, 3.211, 10.032], [9.005, 8.426, 10.346], [6.221, 2.679, 13.301], [8.366, 1.779, 10.151], [8.574, 0.166, 7.716], [8.57, 0.765, 11.395], [7.752, 3.458, 8.281], [4.731, 8.089, 11.238], [7.098, 2.416, 9.372], [5.375, 2.806, 11.947], [9.237, 3.216, 12.886], [7.122, 0.737, 7.189], [2.515, 6.272, 6.087], [0.587, 4.054, 7.71], [4.474, 9.396, 12.172], [4.368, 1.529, 11.926], [3.662, 5.507, 10.076], [2.121, 0.061, 5.786], [1.067, 1.28, 6.121], [8.906, 5.543, 11.469], [4.037, 5.784, 5.61], [10.129, 0.573, 5.787], [1.062, 8.791, 9.92], [3.575, 5.255, 8.539], [0.416, 9.106, 7.211], [9.27, 3.976, 14.322], [7.108, 8.424, 6.79], [9.015, 6.234, 12.953], [5.492, 5.781, 6.424], [1.964, 9.177, 6.661], [6.238, 7.987, 10.738], [7.386, 10.31, 11.732], [1.657, 3.068, 8.426], [7.347, 8.009, 8.35], [0.958, 4.18, 11.258], [10.392, 5.319, 10.816], [6.373, 9.893, 6.631], [4.252, 6.799, 12.194], [2.171, 4.975, 12.024], [10.382, 8.98, 11.039], [0.985, 2.749, 5.412], [1.237, 5.369, 5.539], [8.362, 4.047, 11.814], [6.233, 7.219, 6.158], [6.572, 4.59, 6.098], [0.334, 4.105, 6.109], [7.922, 6.163, 10.361], [1.161, 5.061, 20.134], [2.897, 8.793, 22.412], [1.134, 3.86, 24.227], [4.646, 7.679, 22.698], [6.391, 6.273, 22.213], [10.338, 3.295, 18.748], [6.413, 4.334, 19.803], [8.15, 1.053, 24.164], [5.401, 2.911, 19.072], [4.642, 3.864, 24.225], [1.14, 1.05, 24.169], [4.639, 2.428, 22.7], [3.594, 4.688, 19.175], [1.146, 7.676, 22.705], [4.076, 5.54, 17.149], [8.137, 3.862, 24.223], [5.729, 6.463, 18.02], [8.521, 10.392, 20.361], [1.335, 7.706, 20.611], [4.192, 7.482, 15.941], [9.888, 5.012, 23.8], [2.108, 9.574, 16.621], [6.465, 6.316, 19.884], [2.884, 1.016, 22.215], [9.84, 1.265, 19.919], [3.773, 4.922, 15.178], [9.721, 4.483, 20.356], [2.888, 5.011, 23.8], [2.773, 6.468, 20.104], [6.39, 3.544, 22.405], [5.542, 3.368, 15.221], [4.638, 6.303, 24.166], [1.136, 2.426, 22.698], [4.652, 9.111, 24.227], [7.265, 10.783, 17.048], [4.671, 7.206, 20.547], [6.391, 5.013, 23.794], [8.145, 9.112, 24.224], [6.396, 8.796, 22.403], [6.638, 9.87, 20.142], [1.214, 2.276, 20.61], [9.889, 6.272, 22.219], [1.901, 3.556, 18.955], [8.616, 5.708, 19.372], [9.899, 10.264, 23.796], [9.899, 8.794, 22.411], [6.876, 2.032, 16.033], [4.489, 10.04, 19.943], [7.029, 9.173, 18.343], [1.15, 9.109, 24.232], [6.484, 5.011, 15.46], [1.143, 0.634, 17.415], [2.913, 0.664, 20.217], [8.141, 2.428, 22.694], [6.398, 10.261, 23.795], [7.624, 7.887, 20.552], [2.882, 7.011, 18.144], [6.393, 1.019, 22.213], [8.137, 6.305, 24.172], [8.146, 7.679, 22.699], [4.642, 1.053, 24.168], [2.887, 3.54, 22.415], [9.894, 1.019, 22.208], [2.882, 6.268, 22.217], [5.006, 3.647, 17.268], [9.615, 0.634, 17.898], [3.748, 2.305, 14.998], [5.434, 10.031, 16.369], [1.14, 6.301, 24.177], [2.897, 10.262, 23.8], [8.591, 2.741, 20.573], [9.888, 3.546, 22.406], [6.2, 10.69, 13.87], [2.159, 3.524, 15.08], [9.789, 8.247, 19.192], [6.535, 1.255, 18.89], [8.446, 4.078, 16.998], [0.941, 1.834, 15.895], [4.215, 2.273, 20.529], [10.465, 10.495, 14.065], [2.106, 4.247, 17.037], [3.986, 8.868, 17.392], [9.135, 6.255, 15.692], [6.941, 7.458, 15.725], [0.824, 5.686, 14.34], [8.178, 9.896, 15.55], [4.598, 4.198, 12.203], [2.319, 7.644, 13.99], [1.093, 10.458, 19.474], [2.653, 1.678, 18.352]]}, "run_times": ["melt and quench of 2 cells with the learned potential PET-MAD, 64 runs (162 atoms): 1,970 to 12,846 s each on 4 vCPUs (AMD EPYC, Intel Xeon).", "r²SCAN relaxation, 128 runs (162 atoms): 371 to 2,532 s each on 16 vCPUs (AMD EPYC, Intel Xeon).", "HSE06 single point, 4 runs (162 atoms): 584 to 1,464 s each on 16 vCPUs (AMD EPYC, Intel Xeon)."]}